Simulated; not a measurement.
{"formula": "AgCdScBr6", "space_group": "P-31c", "property": "Bader charges", "method": {"name": "r²SCAN+rVV10, with Bader's analysis of the density", "program": "our DFT code", "known_error": "In our tests on over 100 crystals, our DFT code's and VASP's mean charges of an element differed by 0.01 e in the median, and by about 0.3 e at most, in perchlorates, where our DFT code's match a calculation with all the electrons."}, "notes": ["A Bader charge is not an oxidation state: in a salt it's usually smaller, and in an alloy it also counts how the atoms share the space.", "Our own script averages the atoms' charges, and gives any maximum of the density on a bond between two like atoms of a non-metal or metalloid to those atoms.", "The remaining notes are on the crystal's structure and ground state.", "r²SCAN+rVV10 puts Cu's and Ag's filled d levels too high, so such a compound's gap is typically 1 to 2 eV too narrow, and can close."], "structure": {"cell": {"a": 6.82, "c": 12.528}, "sites": [["Ag", "2b", 0, 0, 0], ["Cd", "2c", "1/3", "2/3", 0.25], ["Sc", "2d", "2/3", "1/3", 0.25], ["Br", "12i", 0.0128, 0.3546, 0.6266]], "relaxed_in": "r²SCAN+rVV10", "starting_structure": "a calculated one from the Alexandria database"}, "values": {"mean_charges_e": {"Ag": 0.58, "Cd": 1.09, "Sc": 1.92, "Br": -0.6}, "mean_basin_volumes_Å3": {"Ag": 20.3, "Cd": 16.8, "Sc": 10.4, "Br": 34.1}}, "ground_state": {"method": "r²SCAN+rVV10", "program": "our DFT code", "energy_above_hull_meV_per_atom": 29, "magnetic_order": "none"}, "run_times": {"this_property": ["Our DFT code, r²SCAN+rVV10 single point with Bader charges (18 atoms, 75 k-points): 46 s on 4 vCPUs (Intel Xeon)."]}}